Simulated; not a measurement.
{"property": "migration barrier of a dopant or an impurity", "host": "Al2O3", "host_structure": "θ-phase", "guest": "Pt", "defect": "interstitial Pt", "charge": 2, "unpaired_electrons": 0, "choice_of_charge": "A rough first look in r²SCAN tried the charges +2, +1 and 0. This one was taken as the lowest of those over part of the gap. It needn't be the stable one at a given Fermi level.", "definition": "The highest point of the lowest path that was found on which the guest can travel without end in at least one direction, counted from the defect's lowest form (a form is a relaxed local minimum), at a fixed charge and spin. As for diffusion in equilibrium, the path needn't pass through that form, though a guest that starts there has to get out of it first. The guest may take a host atom's site while that atom stays beside it (within 3.3 Å for the lowest form, unless the path has a lower one, and about 4.7 Å on the way, or 0.3 Å more in the larger cell). It leaves out the energy to form the defect, and any trapping at others.", "method": "Plane-wave PAW DFT in our DFT code, on the host's r²SCAN lattice, with the supercell fixed and all atoms free. Forms were relaxed from many starts and joined by climbing-image elastic bands, in r²SCAN at 420 eV, in 100 sites with one mean-value k-point. The search then went on from its low forms and hops in 240 sites with the Γ point. In all it took 159 relaxations and 156 bands in r²SCAN. r²SCAN's barrier is from single points on the deciding structures, at 520 eV with one mean-value k-point. HSE06's adds to each of those the change from r²SCAN to HSE06 in the 100-site cell, where both relaxed the forms and the bands. HSE06 had no search of its own. The barrier has no spin polarisation. Single points at 420 eV, with the searches' k-points, then tested the lowest form and the highest saddle against r²SCAN's triplet and, if that lay under 2.5 eV above, against a start with opposite spins. Warnings about magnetism can come from those. A charged cell has a uniform background, and no correction, which would nearly cancel in a barrier. There is no zero-point, thermal, spin–orbit or added dispersion term.", "known_errors": "Against measured barriers of interstitials, r²SCAN missed 13 in covalent semiconductors, mostly silicon, by 0.11 eV on average (at worst 0.75 too low); 5 of H, Li and He in TiO₂, SnO₂ and In₂O₃ by 0.42 eV on average (at worst 1.15 too low); and 10 loosely measured ones, most in nitrides, by 0.43 eV on average (at worst 1.15 too low). HSE06 did about as well. None was of a halogen or in HfO₂, ZrO₂ or Al₂O₃, and a measured barrier can include trapping or be along a harder direction. The search can miss a lower form or path. A second one, with other random starts and twice the effort, moved 3 of 97 barriers by over 0.1 eV. VASP, on the same structures, came within 0.02 eV of 18 r²SCAN barriers of closed-shell defects in hosts with a gap, on average, and 0.11 at worst.", "migration_barrier_eV": {"r2SCAN": 1.11, "HSE06": 1.12}, "r2SCAN_barrier_is_for_travel": "along [0 1 0]", "directions": {"about": "These are r²SCAN's as relaxed, and those by extent count from form A. Directions and planes are in the conventional cell, and stand for their equivalents, which together may span more dimensions than one path does. All but the lowest had a lighter search, and so are upper bounds.", "r2SCAN_barriers_by_extent_of_travel_eV": {"along [0 1 0]": 1.11, "within the (2 0 -1) plane": 2.58, "in all three dimensions": 2.64}}, "path": {"about": "Structures and energies here are r²SCAN's as relaxed, before the final single points, and energies count from form A. A letter stands for all of a form's copies by symmetry, and a hop may be taken either way. Up to five of the lowest forms are listed, with those on the path. Other atoms than those named may lie well off their sites.", "forms": {"A": {"r2SCAN_energy_eV": 0.0, "is": "Pt between the sites. Nearest to the guest are 4 O at 1.97 to 2.14 Å and 1 Al at 2.34 Å."}, "B": {"r2SCAN_energy_eV": 0.05, "is": "Pt between the sites. Nearest to the guest are 4 O at 1.94 to 2.10 Å and 2 Al at 2.42 Å."}, "C": {"r2SCAN_energy_eV": 0.22, "is": "Pt between the sites, with a displaced Al atom 2.4 Å from it. Nearest to the guest are 4 O at 1.90 to 2.15 Å and 1 Al at 2.35 Å."}, "D": {"r2SCAN_energy_eV": 0.24, "is": "Pt between the sites. Nearest to the guest are 4 O at 1.95 to 2.11 Å."}, "E": {"r2SCAN_energy_eV": 0.26, "is": "Pt 1.0 Å from a site of Al, with a displaced Al atom 2.5 Å from it. Nearest to the guest are 4 O at 1.90 to 2.19 Å."}, "F": {"r2SCAN_energy_eV": 0.29, "is": "Pt between the sites. Nearest to the guest are 4 O at 1.95 to 2.17 Å."}}, "hops": [{"hop": 1, "between": ["B", "F"], "largest_moves": "Al by 0.9 Å", "r2SCAN_energies_along_it_eV": [0.05, 0.49, 0.69, 0.5, 0.29]}, {"hop": 2, "between": ["F", "C"], "largest_moves": "Pt by 1.1 Å", "r2SCAN_energies_along_it_eV": [0.29, 0.64, 1.11, 0.59, 0.22], "is_the_highest": true, "its_moments_or_occupations_change_on_the_way": true}, {"hop": 3, "between": ["C", "C"], "largest_moves": "O by 0.6 Å, O by 0.6 Å and Al by 0.5 Å", "r2SCAN_energies_along_it_eV": [0.22, 0.27, 0.49, 0.27, 0.22]}], "a_sequence_of_hops_that_repeats": [1, 2, 3, 2, 1], "at_the_highest_saddle": "Nearest to the guest are 3 O at 1.91 to 1.99 Å.", "r2SCAN_top_of_the_lowest_path_found_that_passes_through_A_as_relaxed_eV": 1.32}, "r2SCAN_as_relaxed_by_sites_in_the_supercell_eV": {"100": 0.96, "240": 1.11, "100, for the larger cell's form and saddle": 0.93}, "structures": {"about": "The cells are the host's r²SCAN ones. The atoms are those within 4.5 Å of the guest, in Å from it, as r²SCAN relaxed them. The saddle needn't lie beside the lowest form.", "space_group": "C2/m (12)", "conventional_cell_ang": [[11.807, 0.0, 0.0], [0.0, 2.909, 0.0], [-1.365, 0.0, 5.451]], "supercell_ang": [[2.729, 8.728, -10.903], [2.729, -8.728, -10.903], [-13.171, 0.0, 5.451]], "lowest_form": ["Pt 0.00 0.00 0.00", "O -0.12 -1.95 -0.25", "O -0.13 1.95 -0.25", "O 1.27 0.00 1.60", "O -1.31 0.00 -1.69", "Al -1.47 0.00 1.82", "O 2.21 0.00 -1.31", "Al -0.66 -1.64 -1.91", "Al -0.66 1.64 -1.91", "Al 2.67 0.00 0.40", "O -2.76 0.00 0.68", "O -0.85 -1.54 2.49", "O -0.85 1.54 2.49", "Al -0.65 -3.06 1.07", "Al -0.65 3.06 1.07", "O 0.63 -1.48 -3.09", "O 0.63 1.48 -3.09", "Al 1.06 1.50 3.05", "Al 1.06 -1.50 3.05", "O 1.20 2.94 1.72", "O 1.20 -2.94 1.72", "Al 2.47 1.48 -2.45", "Al 2.47 -1.48 -2.45", "O 3.46 1.50 0.73", "O 3.46 -1.50 0.73", "Al 2.47 -2.92 0.43", "Al 2.47 2.92 0.43", "O 2.16 2.91 -1.30", "O 2.16 -2.91 -1.30", "Al -3.56 -1.53 0.37", "Al -3.56 1.53 0.37", "O -2.50 -2.90 0.71", "O -2.50 2.90 0.71", "O -1.69 -2.99 -2.14", "O -1.69 2.99 -2.14", "O 0.71 0.00 4.13", "O -2.79 0.00 3.26", "O -3.81 1.46 -1.34", "O -3.81 -1.46 -1.34", "Al -3.64 0.00 -2.45", "O -0.34 4.47 -0.08", "O -0.34 -4.47 -0.08", "Al 0.77 0.00 -4.43"], "highest_saddle": ["Pt 0.00 0.00 0.00", "O -1.24 -0.41 1.39", "O 0.28 -0.30 -1.89", "O 1.67 1.08 -0.09", "O 1.71 -1.86 -0.09", "Al -2.52 -0.34 0.12", "Al 2.11 -0.45 -1.41", "O -2.43 1.12 -0.82", "Al -1.30 2.45 -0.52", "Al 1.94 1.07 1.75", "O -1.00 2.50 1.23", "Al -1.32 1.15 2.50", "O -2.33 -1.81 -0.79", "O 0.02 2.51 -1.78", "Al 1.92 -1.84 1.67", "O 0.57 1.06 2.92", "Al 0.19 1.11 -3.18", "Al -1.28 -1.91 2.47", "Al 1.87 2.60 -1.25", "O 0.58 -1.81 2.92", "O 2.85 -0.38 1.99", "O 2.09 1.13 -2.57", "Al -1.30 -3.22 -0.53", "O -0.96 -3.23 1.20", "Al 0.17 -1.86 -3.17", "O 0.01 -3.23 -1.77", "O 2.06 -1.89 -2.60", "O -3.18 1.01 1.92", "O 3.79 -0.38 -0.85", "O -1.68 1.09 -3.42", "Al 1.87 -3.34 -1.17", "O -1.42 -0.37 3.76", "O -3.17 -1.77 1.94", "O -1.68 -1.83 -3.42", "O 1.50 3.97 -0.03", "O 2.83 2.54 1.98", "O 0.47 -0.38 -4.28", "O -4.33 -0.39 0.03", "Al 0.46 -0.38 4.33"]}, "warnings_in_any_run_including_those_set_aside": {"cutoff_below_recommended": "The cutoff of 420 eV is below the recommended 500 eV.", "changed_orbitals": "An atom's p, d or f electrons moved to other orbitals or atoms between two SCF runs.", "neb_electronic_states": "The barrier may be based on energies from two different electronic states.", "neb_end_point": "The last end point is at least 0.220 eV higher than another geometry on the same side of the energy maximum, so the barrier from this end point is underestimated.", "barrier_in_doubt": "The path is highest at an end point, so it has no barrier, to the accuracy of force_tolerance.", "lost_moment": "An atom or the cell lost its initial magnetic moment."}, "run_times": ["a first look at one charge, with several r²SCAN relaxations side by side, in our DFT code (101 atoms): 280 s on 16 vCPUs (AMD EPYC).", "a stretch of the search, which is many r²SCAN relaxations and elastic bands, in our DFT code, 3 runs (101 to 241 atoms): 2,670 to 6,233 s each on 16 vCPUs (AMD EPYC).", "r²SCAN single point, in our DFT code, 2 runs (101 atoms): 19 s each on 16 vCPUs (AMD EPYC).", "r²SCAN single point, at the higher cutoff and on the finer mesh, in our DFT code, 3 runs (241 atoms): 35 to 38 s each on 16 vCPUs (AMD EPYC).", "relaxations in r²SCAN and then in HSE06, in our DFT code, 2 runs (101 atoms): 60 to 101 s each on 16 vCPUs (AMD EPYC).", "elastic bands in r²SCAN and then in HSE06, with their ends' relaxations, in our DFT code (101 atoms): 288 s on 16 vCPUs (AMD EPYC).", "HSE06 single point, in our DFT code (101 atoms): 59 s on 16 vCPUs (AMD EPYC).", "r²SCAN single points that test a closed shell against spin-polarised states, in our DFT code (241 atoms): 113 s on 16 vCPUs (AMD EPYC).", "r²SCAN and HSE06 single points that test a closed shell against spin-polarised states, in our DFT code, 2 runs (101 atoms): 260 to 278 s each on 16 vCPUs (AMD EPYC)."]}